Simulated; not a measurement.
{"formula": "Rb2PdC2", "space_group": "P-3m1", "property": "electric field gradients and quadrupole couplings", "method": {"name": "r²SCAN", "program": "dft", "known_error": "In our tests on 74 crystals, 83 quadrupole couplings of various elements lay typically 10% from the measured ones, and within 25% four times in five, though small ones can be far off."}, "notes": ["The gradients are for atoms at rest. Vzz is the tensor's principal value of largest size. A coupling is the size of eQVzz/h, for the isotope's tabulated quadrupole moment Q (Stone, IAEA, INDC(NDS)-0833, 2021).", "The remaining notes are on the crystal's structure and ground state.", "In an intermetallic compound, boride, carbide or silicide of a transition metal, the gap in r²SCAN can be too wide as well as too narrow."], "values": {"sites": {"Rb": {"Vzz_1e21_V_per_m2": 6.46, "asymmetry": 0.0, "Vzz_axis": "along c", "isotope": "87Rb", "quadrupole_coupling_size_MHz": 20.8, "highest_NQR_line_MHz": 10.4}, "Pd": {"Vzz_1e21_V_per_m2": null}, "C": {"Vzz_1e21_V_per_m2": -5.07, "asymmetry": 0.0}}}, "structure": {"cell": {"a": 5.386, "c": 5.267}, "sites": [["Rb", "2d", "1/3", "2/3", 0.2834], ["Pd", "1a", 0, 0, 0], ["C", "2c", 0, 0, 0.3801]], "relaxed_in": "r²SCAN", "starting_structure": "a measured one from the Crystallography Open Database"}, "ground_state": {"method": "r²SCAN", "program": "dft", "energy_above_hull_meV_per_atom": 0, "magnetic_order": "none"}, "notes_on_the_results": {"notes": ["In 10²¹ V/m², Vzz comes out as −33.0 (asymmetry 0.00) at Pd. That isn't given as a value, since it's what is left of large parts that cancel, on which our codes have disagreed."]}, "run_times": {"this_property": ["r²SCAN single point with electric field gradients (5 atoms, 336 k-points): 5 s on 4 vCPUs (AMD EPYC)."]}}